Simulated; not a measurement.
{"formula": "Rb4CuPu3O12", "space_group": "P1", "property": "relaxed structure and formation energy", "method": {"name": "r²SCAN+U (U = 1 eV on Pu)", "program": "dft", "known_error": "On 18 oxides and halides of Np and Pu in our tests, each left out of the fit of its elements' energies, it missed measured formation enthalpies by 0.04 eV per atom on average, but, partly against estimated enthalpies, it put some halides 0.05 to 0.27 too low."}, "notes": ["A learned potential took the relaxation's first steps, and DFT finished it. No distortion of lower symmetry was looked for, except any that an order of spins or orbitals brings, so the crystal may be unstable against one.", "The values with spin–orbit coupling rest on a further run, with no atom moved and the spins started along c. All the others leave it out.", "The hull is built from a list of measured and predicted phases of these elements, in the same method. Most of those were relaxed by a learned potential and then loosely by DFT, which in a few left the potential's cell as it was.", "The energies of the metals with a U, and of O₂, F₂ and Cl₂, each have a shift that is fitted to measured formation enthalpies.", "The density takes Pu's mass number as 244.", "A label such as Rb1 counts that element's sites, in the structure's order.", "The formation energy is relative to bcc Rb, fcc Cu, Pu's fitted energy and O₂'s fitted energy.", "Our list of phases has no other structure of this formula, so none was compared.", "The moments on plutonium are the spins alone, without the orbital moment, which opposes the spin and is usually as large or larger. The real moments on plutonium, and their order, may be quite different, or they may vanish.", "Plutonium has no stable isotope, so this crystal is radioactive.", "The formation energy isn't corrected for spin–orbit coupling.", "In our tests on NpO₂ and PuO₂, the gap in r²SCAN+U was 0.9 to 1.4 eV too narrow (against the measured gaps in McCleskey et al., J. Appl. Phys. 113, 013515, 2013).", "With spin–orbit coupling a gap in r²SCAN+U is usually too narrow, so it needn't be nearer the real one than the gap without.", "r²SCAN+U can choose the wrong magnetic order, or give one to a crystal that really has none.", "With a U, an order of the f orbitals can distort a crystal far more than it really does."], "caution": "Some of these results are doubtful; see the notes after them.", "values": {"formation_energy_eV_per_atom": -2.276, "energy_above_hull_meV_per_atom": 79, "band_gap_eV": 0.93, "gap_is_direct": true, "least_direct_gap_eV": 0.93, "density_g_per_cm3": 6.73, "volume_Å3_per_atom": 16.4, "magnetic_order": "ferrimagnetic", "kind_of_order_is_decided_in_this_method": false, "net_moment_μB_per_formula_unit": 3.0, "band_gap_with_spin_orbit_eV": 0.78, "dimensions_of_bonding": 3, "is_polar": true, "nearest_neighbours_Å": {"Cu–O": 1.8, "Pu–O": 1.81, "Rb–O": 2.9}, "neighbours": {"Rb1 and Rb4": "12 O at 2.98 to 3.13 Å [RbO₁₂ cuboctahedron]", "Rb2 and Rb3": "10 O at 2.90 to 3.28 Å and 1 Cu at 3.15 to 3.16 Å [2 more O at 3.47 to 3.49 Å]", "Cu": "2 O at 1.80 and 1.81 Å (163° apart)", "Pu1": "6 O (2 at 1.81 and 4 at 2.21 to 2.28 Å, the nearest two 179° apart) [PuO₆ octahedron, uneven bonds, angles 85 to 92°]", "Pu2": "6 O at 1.83 to 2.28 Å [PuO₆ octahedron, uneven bonds, angles 88 to 94°]", "Pu3": "6 O at 1.85 to 2.08 Å [PuO₆ octahedron, uneven bonds]", "O1 and O9": "1 Cu at 1.80 to 1.81 Å, 1 Pu at 1.92 to 1.95 Å and 2 Rb at 2.98 to 2.99 Å", "O2, O3, O6, O7, O10 and O11": "2 Pu at 2.07 to 2.28 Å (176 to 179° apart) and 4 Rb at 3.03 to 3.13 Å", "O4, O5, O8 and O12": "1 Pu at 1.81 to 1.85 Å and 4 Rb at 2.90 to 3.28 Å"}, "shortest_distances_of_other_pairs_Å": {"Cu–Pu": 3.5, "Rb–Pu": 3.7, "Rb–Rb": 3.89}, "lowest_mixture_of_other_formulas": [{"formula": "Rb2Pu2O7", "space_group": "P-1", "share_of_atoms": 0.55, "formation_energy_eV_per_atom": -2.572, "structure_is_by_analogy": true}, {"formula": "RbCuO2", "space_group": "Cmcm", "share_of_atoms": 0.2, "formation_energy_eV_per_atom": -1.213, "structure_is_from": "the Materials Project"}, {"formula": "Rb2PuO4", "space_group": "I4/mmm", "share_of_atoms": 0.175, "formation_energy_eV_per_atom": -2.441, "structure_is_from": "the Materials Project"}, {"formula": "PuO2", "space_group": "Fm-3m", "share_of_atoms": 0.075, "formation_energy_eV_per_atom": -3.613, "structure_is_from": "the Materials Project"}], "energy_above_that_mixture_meV_per_atom": 79}, "structure": {"cell": {"a": 7.487, "b": 7.501, "c": 7.552, "alpha": 109.59, "beta": 109.46, "gamma": 108.98}, "sites": [["Rb", "1a", 0, 0, 0], ["Rb", "1a", 0.0027, 0.5506, 0.5007], ["Rb", "1a", 0.4496, 0.9962, 0.5002], ["Rb", "1a", 0.499, 0.499, 0.9996], ["Cu", "1a", 0.8931, 0.1061, 0.4998], ["Pu", "1a", 0.4945, 0.5049, 0.5001], ["Pu", "1a", 0.505, 0.0033, 0.0091], ["Pu", "1a", 0.9961, 0.4952, 0.9923], ["O", "1a", 0.0158, 0.2716, 0.7878], ["O", "1a", 0.2361, 0.5058, 0.2422], ["O", "1a", 0.2368, 0.736, 0.9979], ["O", "1a", 0.2847, 0.2959, 0.4972], ["O", "1a", 0.2942, 0.0143, 0.8095], ["O", "1a", 0.4966, 0.7594, 0.7566], ["O", "1a", 0.5057, 0.2476, 0.2555], ["O", "1a", 0.7005, 0.7177, 0.5028], ["O", "1a", 0.7259, 0.9842, 0.2107], ["O", "1a", 0.7565, 0.4906, 0.7487], ["O", "1a", 0.761, 0.26, 0.9978], ["O", "1a", 0.9864, 0.7084, 0.1959]], "relaxed_in": "r²SCAN+U (U = 1 eV on Pu)", "before_relaxation": {"source": "a calculated one from the Alexandria database", "left_out_as_compressed": true, "compared_with": "the relaxed cell, which is over 3% larger"}}, "notes_on_the_results": {"notes": ["The crystal's relaxation moved far from the starting structure.", "The crystal's structure is within 0.1 Å of space group Cm.", "The crystal's relaxation began in space group Im-3m with 20 atoms in the primitive cell, and didn't keep that symmetry.", "Through its 6 O, each Pu shares corners with 4 Pu (Pu–O–Pu 176 to 179°). That count leaves out Rb and Cu.", "The magnetic order is undecided, since the lowest states are too close to rank with confidence.", "The gap depends on the order: in r²SCAN+U and on the same k-points, another state, with opposed spins and no net moment, has a gap that is 0.17 eV wider.", "Occupations of the f shells' natural orbitals, out of 1 for each spin, with U = 1 eV on Pu: Pu2, majority 0.99, 0.98, 0.59, 0.37, 0.30, 0.22, 0.20 and minority 0.43, 0.25, 0.20, 0.14 × 2, 0.07, 0.00; Pu1, majority 0.99, 0.98, 0.64, 0.32, 0.31, 0.19, 0.17 and minority 0.53, 0.24, 0.22, 0.14, 0.12, 0.06, 0.00; Pu3, majority 0.99, 0.58, 0.45, 0.44, 0.26, 0.25, 0.20 and minority 0.46, 0.30, 0.29, 0.23 × 2, 0.20, 0.00. These 5f orbitals are found without spin–orbit coupling, which would mix them, so the real states are combinations of them.", "The electrons with a U may settle in several states, and this is the lowest that a search found in this cell. The orbitals with a U have less symmetry than the starting structure, and the atoms were free to follow.", "The band gap is direct, at Γ. Both edges of the gap belong to the majority spin. The valence bands are as high at a point near k = (0.3, 0.26, −0.27), to within 0.01 eV. Here k is in the reciprocal axes of the conventional cell."]}, "run_times": {"relaxation_and_ground_state": ["The learned potential PET-OMat, first guess at the structure, which DFT may not use (20 atoms): 13 s on 4 vCPUs (AMD EPYC).", "r²SCAN+U single point, 9 runs (20 atoms): from 41 s (4×4×4 k-mesh, light settings) to 4.0 min (3×3×3 k-mesh, spin-polarised) on 4 vCPUs (Intel Xeon), summing to 19 min.", "r²SCAN+U single point, 51 runs: from 24 s (40 atoms, 32 k-points, spin-polarised, light settings) to 20 min (40 atoms, 128 k-points, spin-polarised) on 16 vCPUs, summing to 1.7 h.", "r²SCAN+U search for the lowest filling of the orbitals, 3 runs (20 atoms, spin-polarised, light settings): from 5.4 min to 14 min (both of those: 2×2×2 k-mesh) on 4 vCPUs (Intel Xeon), summing to 27 min.", "r²SCAN+U relaxation, 7 runs (spin-polarised): from 97 s (20 atoms, 5×5×5 k-mesh, 6 steps) to 31 min (20 atoms, 3×3×3 k-mesh, 19 steps) on 16 vCPUs, summing to 84 min.", "r²SCAN+U relaxation, 4 runs (spin-polarised): from 6.0 min (20 atoms, 4×4×4 k-mesh, 2 steps) to 3.0 h (40 atoms, 75 k-points, 28 steps) on 32 vCPUs (Intel Xeon), summing to 3.6 h.", "r²SCAN+U relaxation, with its SCF unconverged, 5 runs (spin-polarised): from 6.0 min (20 atoms, 4×4×4 k-mesh) to 11 min (40 atoms, 75 k-points) on 16 vCPUs (Intel Xeon), summing to 42 min.", "r²SCAN+U single point with band energies, 3 runs (20 atoms, spin-polarised): from 2.0 min (48 k-points, bands at 19 k-points) to 7.0 min (150 k-points, bands at 229 k-points) on 16 vCPUs (Intel Xeon), summing to 12 min.", "r²SCAN+U+SOC single point with band energies (20 atoms, 48 k-points, bands at 19 k-points): 27 min on 16 vCPUs (Intel Xeon).", "r²SCAN+U+SOC single point with band energies (20 atoms, 48 k-points, with a search for the band edges over many further k-points): 37 min on 32 vCPUs (Intel Xeon).", "Together these used 211 vCPU-hours."]}}